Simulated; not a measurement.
{"series": "surface segregation, as the cover changes (dopant: Pb; crystal: Si; face: (001)-2×1; strain: strained by −1.5% in its plane)", "what_changes": "the cover", "about": "These values are gathered from the members' own records, and the series may have further members that aren't given here. A pair of members is compared in the methods that have both. The methods disagree on it if two put it in opposite orders, each by more than any stated margin, and it's otherwise too close to tell if one is within that margin. Signs are counted likewise. A percentage is null where the mean size is within the margin. Agreement between methods doesn't show that they're right.", "quantities": [{"quantity": "the segregation energy from a deep layer to the lowest site in the outermost layer of the atoms that it replaces, with any cover left in place, in eV", "methods_and_checks": ["Plane-wave PAW DFT on slabs in the DFT code, with no zero-point terms. The structures were relaxed with r²SCAN+rVV10, and any other method is a single point on those. This sort of step missed our check against measurements. Against 6 measured segregation enthalpies on Si(001) and Ge(001), r²SCAN+rVV10 was off by 0.29 eV on average (53% of their mean size), and too low in 4. On the same structures the error was 0.30 eV (53%) in HSE06-D3(BJ), 0.26 eV (47%) in rev-vdW-DF2, 0.28 eV (51%) in RPBE. Of 9 differences over 0.3 eV between those cases, r²SCAN+rVV10 had the right sign in 8, and was off by 0.39 eV (72%) on average. The references are all one laboratory's, from growth that may not have reached equilibrium, and no compound was checked. RPBE has no dispersion term, so can put a state that dispersion binds, as it does a large adsorbed molecule, far too high. The methods' agreement is therefore also counted without it. "], "members": [{"member": "H", "r²SCAN+rVV10": -0.19, "HSE06-D3(BJ)": -0.12, "rev-vdW-DF2": -0.25, "RPBE": -0.26, "ωB97M-V": -0.12}, {"member": "none", "r²SCAN+rVV10": -1.86, "HSE06-D3(BJ)": -1.75, "rev-vdW-DF2": -1.93, "RPBE": -2.02}], "agreement": {"margin": 0.03, "all methods but RPBE": {"on_each_member's_sign": {"agree": 2, "disagree": 0}, "on_each_pair's_order": {"agree": 1, "disagree": 0}}, "all methods": {"on_each_member's_sign": {"agree": 2, "disagree": 0}, "on_each_pair's_order": {"agree": 1, "disagree": 0}}, "HSE06-D3(BJ) against r²SCAN+rVV10": {"on_each_member's_sign": {"agree": 2, "disagree": 0}, "on_each_pair's_order": {"agree": 1, "disagree": 0}, "mean_difference": 0.09, "mean_absolute_difference_as_percent_of_the_mean_size": 8.8, "mean_absolute_difference_in_changes_between_members_as_percent_of_their_mean_size": 2.4}, "rev-vdW-DF2 against r²SCAN+rVV10": {"on_each_member's_sign": {"agree": 2, "disagree": 0}, "on_each_pair's_order": {"agree": 1, "disagree": 0}, "mean_difference": -0.065, "mean_absolute_difference_as_percent_of_the_mean_size": 6.3, "mean_absolute_difference_in_changes_between_members_as_percent_of_their_mean_size": 0.6}, "RPBE against r²SCAN+rVV10": {"on_each_member's_sign": {"agree": 2, "disagree": 0}, "on_each_pair's_order": {"agree": 1, "disagree": 0}, "mean_difference": -0.115, "mean_absolute_difference_as_percent_of_the_mean_size": 11.2, "mean_absolute_difference_in_changes_between_members_as_percent_of_their_mean_size": 5.4}}}, {"quantity": "the segregation energy from a deep layer to the lowest site in the second outermost layer of the atoms that it replaces, with any cover left in place, in eV", "methods_and_checks": ["Plane-wave PAW DFT on slabs in the DFT code, with no zero-point terms. The structures were relaxed with r²SCAN+rVV10, and any other method is a single point on those. This sort of step missed our check against measurements. Against 6 measured segregation enthalpies on Si(001) and Ge(001), r²SCAN+rVV10 was off by 0.29 eV on average (53% of their mean size), and too low in 4. On the same structures the error was 0.30 eV (53%) in HSE06-D3(BJ), 0.26 eV (47%) in rev-vdW-DF2, 0.28 eV (51%) in RPBE. Of 9 differences over 0.3 eV between those cases, r²SCAN+rVV10 had the right sign in 8, and was off by 0.39 eV (72%) on average. The references are all one laboratory's, from growth that may not have reached equilibrium, and no compound was checked. RPBE has no dispersion term, so can put a state that dispersion binds, as it does a large adsorbed molecule, far too high. The methods' agreement is therefore also counted without it. "], "members": [{"member": "H", "r²SCAN+rVV10": -0.26, "HSE06-D3(BJ)": -0.2, "rev-vdW-DF2": -0.29, "RPBE": -0.27, "ωB97M-V": -0.23}, {"member": "none", "r²SCAN+rVV10": -0.55, "HSE06-D3(BJ)": -0.37, "rev-vdW-DF2": -0.66, "RPBE": -0.69}], "agreement": {"margin": 0.03, "all methods but RPBE": {"on_each_member's_sign": {"agree": 2, "disagree": 0}, "on_each_pair's_order": {"agree": 1, "disagree": 0}}, "all methods": {"on_each_member's_sign": {"agree": 2, "disagree": 0}, "on_each_pair's_order": {"agree": 1, "disagree": 0}}, "HSE06-D3(BJ) against r²SCAN+rVV10": {"on_each_member's_sign": {"agree": 2, "disagree": 0}, "on_each_pair's_order": {"agree": 1, "disagree": 0}, "mean_difference": 0.12, "mean_absolute_difference_as_percent_of_the_mean_size": 29.6, "mean_absolute_difference_in_changes_between_members_as_percent_of_their_mean_size": 41.4}, "rev-vdW-DF2 against r²SCAN+rVV10": {"on_each_member's_sign": {"agree": 2, "disagree": 0}, "on_each_pair's_order": {"agree": 1, "disagree": 0}, "mean_difference": -0.07, "mean_absolute_difference_as_percent_of_the_mean_size": 17.3, "mean_absolute_difference_in_changes_between_members_as_percent_of_their_mean_size": 27.6}, "RPBE against r²SCAN+rVV10": {"on_each_member's_sign": {"agree": 2, "disagree": 0}, "on_each_pair's_order": {"agree": 1, "disagree": 0}, "mean_difference": -0.075, "mean_absolute_difference_as_percent_of_the_mean_size": 18.5, "mean_absolute_difference_in_changes_between_members_as_percent_of_their_mean_size": 44.8}}}]}